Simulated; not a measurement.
{"subject": "Diffusion of one F adatom on Pd(111)", "series": ["Adatoms on Pd(111), in which the adatom changes", "F adatoms on metals' close-packed faces, in which the substrate's metal changes"], "substrate": "The cell has Pd₆₄ and one adatom, in 10.96 × 10.96 Å at 60°, and is 22.1 Å high. It was cut from the fcc crystal (a = 3.875 Å in PBEsol), with close-packed rows along x, and its lowest 32 atoms are held. The clean slab was relaxed in each semilocal method, also from one random shake, which found nothing lower by over 0.02 eV. No other reconstruction was tried, whatever the real face does.", "method": {"PBEsol": "Plane-wave PAW in the DFT code, with a cutoff of 510 eV (the middle of a smooth one), 3 × 3 k-points centred on Γ, Gaussian smearing of 0.15 eV extrapolated to zero, and a dipole correction. Sites and saddles were run without spin, unless a test of each found a lower magnetic state. Each site and saddle is converged to 0.03 eV/Å on DFT's own forces, and each saddle's DFT curvature along its path is negative or nearly zero, unless a doubt says otherwise. Forces had an SCF tolerance of 1e-6 eV an atom, which is looser than the default. Each energy had the default, and the program's search for lower electronic states. In a magnetic slab that search keeps the order of the slab's moments.", "r²SCAN+rVV10": "Converged in the same way at its own lattice constant (+0.4%), with a cutoff of 570 eV. Its points began at PBEsol's, and it had no search of its own for other sites or paths.", "RPBE": "Converged in the same way at its own lattice constant (+2.7%), with a cutoff of 510 eV. Its points began at PBEsol's, and it had no search of its own for other sites or paths.", "search": "The learned potential PET-MAD-S v1.6.0 and then PET-OMAD-S v1.0.0, corrected to this case's 8 PBEsol points, proposed the structures. From 6 unlike places it found 1 site and traced 2 paths between sites. Exchange with the surface's atoms isn't covered. Every energy here is DFT's, but which sites a saddle joins, and the stability of each point in other directions, rest on that corrected potential.", "left_out": "The energies have no zero-point or thermal part, and no spin–orbit coupling. The cell is neutral, and the surface has no defects but those named."}, "known_errors": ["Against 87 measured barriers on flat faces, mostly of metals, r²SCAN+rVV10's median error is 26% (0.08 eV), more often too high than too low, which misses our mark of 20%. Between cases that share an adatom or a substrate and differ by over 0.1 eV, it has the right order in 169 of 186 pairs, with a mean error of 47% of the mean difference. The measurements have errors too, and those of different laboratories sometimes differ severalfold. On the 67 that all three have, the median errors are 25% in r²SCAN+rVV10, 26% in PBEsol and 19% in RPBE.", "Against 26 measured adsorption energies of metal atoms, nearly all on metals, r²SCAN+rVV10's median error is 26% (0.53 eV; always guessing the measured median gives 15%), and it binds too strongly in 21. That misses our mark of 10%.", "A harder search from other starts, begun on another potential, was made for 24 random cases of this sort. It changed none of 31 barriers by over 0.03 eV, and 2 more had a value in only one of the searches. Rearranged structures are only met by chance, and it met one over 0.1 eV below the usual search's lowest in 1 of those cases. In one its lowest site was 1.6 eV (20%) higher.", "In 15 random cases on flat metals, two more layers with a finer k-mesh and more vacuum changed barriers by a mean of 0.01 eV (2% of their mean size) and at most 0.03 eV, and adsorption energies by a mean of 0.04 eV (1% or less of their mean size) and at most 0.14 eV. In 1 case the larger cell gave no barrier. In one more the two cells' lowest sites were unlike structures, 2.8 eV apart.", "In 11 random cases on flat metals, a wider cell changed barriers by a mean of 0.01 eV (3% of their mean size) and at most 0.07 eV, and adsorption energies by a mean of 0.04 eV (1% of their mean size) and at most 0.11 eV. In one more the two cells' lowest sites were unlike structures, 1.1 eV apart."], "meanings": "An adsorption energy is from the clean slab and the free atom, and is negative where the atom binds. A barrier for hopping is the highest saddle on the lowest route that was found from the adatom's lowest site to a copy of it, less that site's energy. A structure counts as rearranged, and not as a site, if an atom of the slab has left its place, or if the adatom lies over 2 Å below where it would touch the slab from above (by covalent radii).", "doubts": ["Some of these results are doubtful; see the notes after them."], "energies_eV": {"barrier for hopping, in the easiest direction": {"PBEsol": 0.186, "r²SCAN+rVV10": 0.179, "RPBE": 0.13}, "adsorption energy": {"PBEsol": -3.548, "r²SCAN+rVV10": -3.388, "RPBE": -2.96}}, "agreement_between_methods": ["The barrier for hopping spans 0.056 eV among these 3 methods, or 34% of their mean size.", "The adsorption energy spans 0.588 eV among these 3 methods, or 18% of their mean size.", "They agree on the sign of each energy that more than one of them gives."], "rates_per_second": {"about": "At 25, 100, 250 and 400 °C, for crossing one copy of that saddle from the site that its barrier counts from, by transition-state theory with no tunnelling or recrossing. Every method takes PBEsol's prefactors, which treat the adatom alone, on a held slab, as a quantum harmonic oscillator. The prefactors haven't been checked against measurements, and an error of 0.1 eV in a barrier changes a rate 49-fold at 25 °C and 5.6-fold at 400 °C.", "hopping, in the easiest direction": {"prefactor": "8.7e12, 8.6e12, 8.5e12, 8.5e12 (from vibrations of 3.7, 3.7 and 9.3 THz at the site, and 1.6 and 9.2 THz across the saddle)", "note": "The barrier is under 3 kT from 250 °C in RPBE. The motion is then no longer by separate hops, and the rate is only a scale.", "PBEsol": "6.2e9, 2.7e10, 1.4e11, 3.5e11", "r²SCAN+rVV10": "8.2e9, 3.3e10, 1.6e11, 3.9e11", "RPBE": "5.5e10, 1.5e11, 4.8e11, 9.1e11", "fastest_over_slowest": "8.8, 5.7, 3.5, 2.6"}}, "routes_in_PBEsol": {"barrier for hopping, in the easiest direction": "Routes of this height span the whole plane. On the corrected potential one of them has 1 move, of 2.7 Å, and advances by (1.4, -2.4) Å."}, "sites_and_saddles_in_PBEsol": {"lowest site": {"place": "an fcc hollow (above no atom of the second layer)", "nearest_neighbours_A": "3 Pd at 2.22", "height_over_the_clean_slab's_outermost_atom_A": 1.49, "most_displaced_atom_of_the_slab": "Pd, by 0.07 Å", "adatom's_Bader_charge_e": -0.59, "adatom's_Hirshfeld_moment_muB": 0.0, "change_in_the_work_function_eV": 0.19, "atoms_around_the_adatom_A": "F 0.00 0.00 0.00; Pd 0.00 1.65 -1.49; Pd -1.43 -0.83 -1.49; Pd 1.43 -0.83 -1.49; Pd -2.76 1.59 -1.50; Pd 2.76 1.59 -1.50; Pd 0.00 -3.19 -1.50; Pd -1.37 0.79 -3.73; Pd 1.37 0.79 -3.73; Pd 0.00 -1.58 -3.73"}, "saddle of the hop": {"energy_over_the_lowest_site_eV": 0.186, "place": "an hcp hollow (above an atom of the second layer)", "nearest_neighbours_A": "1 Pd at 2.23, 1 Pd at 2.26, 1 Pd at 2.27", "height_over_the_clean_slab's_outermost_atom_A": 1.6, "most_displaced_atom_of_the_slab": "Pd, by 0.03 Å", "adatom's_Bader_charge_e": -0.59, "adatom's_Hirshfeld_moment_muB": 0.0, "change_in_the_work_function_eV": 0.24, "adatom's_rough_share_of_the_motion_along_the_path": 0.95, "atoms_around_the_adatom_A": "F 0.00 0.00 0.00; Pd -1.36 0.79 -1.58; Pd 0.03 -1.62 -1.58; Pd 1.42 0.79 -1.58; Pd -2.73 -1.61 -1.61; Pd 0.03 3.18 -1.61; Pd 2.80 -1.61 -1.61; Pd 0.03 -0.01 -3.84"}}, "clean_surface": {"work_function_eV": {"PBEsol": 5.4, "r²SCAN+rVV10": 5.29, "RPBE": 5.04}, "top_layer's_d_band_centre_from_the_Fermi_level_eV": {"PBEsol": {"Pd": -1.79}}, "largest_Hirshfeld_moment_of_an_atom_muB": {"PBEsol": 0.0, "r²SCAN+rVV10": 0.5, "RPBE": 0.41}}, "free_atom": {"moment_muB": {"PBEsol": 1.0, "r²SCAN+rVV10": 1.0, "RPBE": 1.0}}, "notes_on_the_results": {"doubts": ["The clean slab is magnetic in r²SCAN+rVV10 (up to 0.50 μB on an atom) and RPBE (up to 0.41 μB on an atom), but not in PBEsol. That magnetism may be an error of the functional, which its values then carry."]}, "run_times": ["r²SCAN+rVV10 relaxation of a bulk metal in the DFT code (1 atoms): 9 s on 8 vCPUs (AMD EPYC).", "r²SCAN+rVV10 relaxation of a clean slab (64 atoms): 696 s on 16 vCPUs (AMD EPYC).", "PBEsol relaxation of a bulk metal in the DFT code (1 atoms): 7 s on 8 vCPUs (AMD EPYC).", "PBEsol relaxation of a clean slab, 2 runs (64 atoms): 76 to 222 s each on 16 vCPUs (AMD EPYC).", "search for sites and paths on the learned potential PET-MAD-S v1.6.0 (65 atoms): 98 s on 8 vCPUs (AMD EPYC).", "PBEsol single points that steer the search in the DFT code, 2 runs (65 atoms): 136 to 158 s each on 16 vCPUs (Intel Xeon).", "search for sites and paths on the learned potential PET-OMAD-S v1.0.0, corrected to the DFT points so far, 2 runs (65 atoms): 168 to 179 s each on 8 vCPUs (AMD EPYC, Intel Xeon).", "PBEsol points that settle a minimum, and its search for lower states, in the DFT code (65 atoms): 1,939 s on 16 vCPUs (Intel Xeon).", "PBEsol points that settle a saddle, and its search for lower states, in the DFT code (65 atoms): 680 s on 16 vCPUs (Intel Xeon).", "PBEsol single point of a clean slab, with the search for lower states, in the DFT code (64 atoms): 271 s on 16 vCPUs (AMD EPYC).", "PBEsol states of a free atom in the DFT code (1 atoms): 11 s on 8 vCPUs (AMD EPYC).", "PBEsol single points for the adatom's vibrations in the DFT code, 2 runs (65 atoms): 345 to 440 s each on 16 vCPUs (Intel Xeon).", "r²SCAN+rVV10 single point of a clean slab, with the search for lower states, in the DFT code (64 atoms): 350 s on 16 vCPUs (AMD EPYC).", "r²SCAN+rVV10 states of a free atom in the DFT code (1 atoms): 36 s on 8 vCPUs (AMD EPYC).", "r²SCAN+rVV10 points that settle a minimum, and its search for lower states, in the DFT code (65 atoms): 492 s on 16 vCPUs (AMD EPYC).", "r²SCAN+rVV10 points that settle a saddle, and its search for lower states, in the DFT code (65 atoms): 1,275 s on 16 vCPUs (AMD EPYC).", "RPBE relaxation of a bulk metal in the DFT code (1 atoms): 12 s on 8 vCPUs (AMD EPYC).", "RPBE relaxation of a clean slab, 2 runs (64 atoms): 30 to 203 s each on 16 vCPUs (AMD EPYC).", "RPBE single point of a clean slab, with the search for lower states, in the DFT code (64 atoms): 249 s on 16 vCPUs (AMD EPYC).", "RPBE states of a free atom in the DFT code (1 atoms): 22 s on 8 vCPUs (AMD EPYC 9755).", "RPBE points that settle a minimum, and its search for lower states, in the DFT code (65 atoms): 1,303 s on 16 vCPUs (Intel Xeon).", "RPBE points that settle a saddle, and its search for lower states, in the DFT code (65 atoms): 448 s on 16 vCPUs (Intel Xeon)."]}